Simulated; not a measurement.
{"defect": "C in place of N", "place": "1.1 Å inside the electrode from interface 1", "stack": "orthorhombic Hf₀.₅Zr₀.₅O₂ between TiN(111) electrodes with 5.6 more O per nm²", "series": ["The electrode's outermost N site at interface 1, in a stack of orthorhombic Hf₀.₅Zr₀.₅O₂ between TiN(111) electrodes with 5.6 more O per nm², by what takes it", "C in place of N, in a stack of orthorhombic Hf₀.₅Zr₀.₅O₂ between TiN(111) electrodes with 5.6 more O per nm², by its depth"], "model": "The clean cell has 374 atoms and an area of 160 Å², with sides of 15.2 and 10.5 Å. It repeats the electrode and the oxide with no vacuum, so it's a shorted capacitor with two interfaces, whose outer planes of metal are 18.1 Å apart. The electrode is 7 atomic planes of rock-salt TiN(111), ending in Ti. It's strained by +1.6% and +1.3% in the plane, to fit the oxide, which has r²SCAN's lattice. The oxide has 9 O atoms beyond its formula for each interface. Its interior is polarised across the layers, from interface 2 towards interface 1, and its planes of Hf and Zr alternate. From interface 1 to 2, its planes of 12 cations have 20, 24, 25, 24, 24, 24 and 21 O atoms before, between and after them. The oxide's first layer at interface 1 is polarised the other way, which makes a head-to-head wall about 5 Å in, with an extra O atom. The learned potential PET-MAD annealed its faces from 2200 K, with springs that kept the electrode whole and the layers from mixing. r²SCAN took the lowest of 3 such stacks, tried 14 local disturbances on it (none of the last round lowered it by over 0.06 eV), and relaxed its atoms and period. It is one model, and a real interface has many structures. The Zr atoms at the head-to-head wall can trap electrons, which then count in the charge state of a defect beside them.", "method": "Plane-wave PAW DFT, with waves that fade out about a cutoff of 510 eV and end at 561, a shifted 2×2×1 k-mesh and 0.2 eV of Gaussian smearing, extrapolated to none. The meta-GGA r²SCAN relaxed all the atoms. The screened hybrid HSE06, the meta-GGA LAK and the GGA PBEsol are single points on its structures. Each functional's last run had a search for lower electronic states, and a free spin unless a note says otherwise. A hybrid gives the oxide the widest gap of these, and is the least suited to the metal. The learned potential PET-MAD relaxed 11 starts at this site. r²SCAN relaxed 1 of the resulting forms. Before r²SCAN's lowest form was chosen, another learned potential relaxed 64 distortions of the best so far, which gave no new form to try. The lattice is the clean stack's. Every formation energy includes r²SCAN's step to a 4×4×1 mesh, which is −0.01 eV. The oxide's band edges are its bulk's in the same functional, lined up by the potential at its inner atoms. The cell is neutral, so any charge on the defect comes from the electrodes, whose Fermi level sets it. Every value is for this cell's 6.3 × 10¹³ defects per cm², with no correction to a lone defect. Inside the oxide that density favours smaller charges, lowers a positive defect's levels and raises a negative one's. No value has vibrations or temperature.", "known_errors": "Against 10 measured barriers for electrons, in stacks with stoichiometric interfaces, HSE06 was 1.34 eV off on average (42% of their size), mostly too low. That failed our check, as it did no better between like cases than predicting no change. Against 8 measured barriers for electrons, in stacks with oxidised interfaces, HSE06 was 0.80 eV off on average (25% of their size), mostly too low. That failed our check, as it did no better between like cases than predicting no change. A defect's shift of the barrier had the measured sign in 9 of 9 cases in HSE06, as a median over sites, though 7 of those medians were under 0.1 eV. No formation energy or size of a shift was checked. Where this model's barriers differ from a real gate's, a defect inside the oxide can take another charge there, and its energy differs by about its charge times that. In r²SCAN, doubling the cell's area (at one k-point) lowered the formation energies of charged defects inside the oxide by 0.07 to 0.21 eV in HfO₂ (four cases, averaging 3.5% of their mean size) and by 0.4 to 0.5 eV in SiO₂ (three, 23%). It moved two in amorphous Al₂O₃ by −0.1 and +0.7 eV, the second of which had rebuilt the small cell's glass, and two at an interface by up to 0.06 eV. A harder search, from other random starts, agreed within 0.02 eV in 22 of 23 sampled cases, and lowered one O vacancy in a glass by 1.4 eV (23%). Both used only PET-MAD. Further starts from another learned potential lowered 5 of 50 cases by over 0.1 eV, by a median of 0.4 eV (19%) and up to 4.8, and the method says whether this case had those. No search annealed, so a lower form can still be missed, above all in a glass.", "notes": ["In LAK, r²SCAN and PBEsol the oxide's inner atoms hold a little charge at the Fermi level, in the tails of the electrode's states or in states of their own.", "The clean oxide has filled states of its own in its gap, 1.1 eV under the Fermi level in r²SCAN.", "With a free spin HSE06 makes a false magnet of this electrode (0.19 μB on its average atom), so its values here have no spin."], "conventions": "A formation energy exchanges atoms with graphite and N₂ molecules. A solid element has its r²SCAN structure and no spin. Edges and peaks count from the Fermi level, and the near atoms' places from the defect, with z rising through the oxide from interface 1 to 2. The barrier runs from the Fermi level to the oxide's conduction edge. The bands' shift fades towards a far electrode because the two are shorted. The barrier's shift follows that of the bands back to the nearer interface, and a positive one raises the electrode's effective work function.", "the_site_in_the_clean_stack_in_r²SCAN": [{"atom": "N102", "bonds_angstrom": ["Ti 2.05", "Ti 2.06", "Ti 2.07", "Ti 2.10", "Ti 2.11", "Ti 2.12"], "bader_charge": -1.89}], "formation_energy_eV": {"HSE06": 1.28, "LAK": 1.46, "r²SCAN": 1.55, "PBEsol": 1.69}, "electron_barrier_of_the_clean_interface_eV": {"HSE06": 0.32, "LAK": 0.12, "r²SCAN": 0.15, "PBEsol": 0.09}, "shift_of_that_barrier_eV": {"HSE06": 0.0, "LAK": 0.0, "r²SCAN": 0.0, "PBEsol": 0.0}, "agreement_of_the_functionals": {"formation_energy": "the same sign in all, with a spread of 0.41 eV, or 27% of its mean size", "shift_of_the_barrier": "within 0.02 eV of zero in all, with a spread of 0.00 eV"}, "relaxed_structure": {"r²SCAN": {"bonds_angstrom": {"C375": {"Ti123": 2.05, "Ti127": 2.05, "Ti122": 2.06, "Ti85": 2.09, "Ti84": 2.09, "Ti81": 2.1}}, "largest_move_of_a_host_atom_angstrom": {"within 5 Å": 0.03, "beyond": 0.03}, "near_atoms_angstrom": {"C375": [0.0, 0.0, 0.0], "Ti123": [-1.49, 0.85, 1.13], "Ti127": [1.48, 0.89, 1.11], "Ti122": [0.04, -1.73, 1.12], "Ti85": [0.0, 1.73, -1.18], "Ti84": [1.5, -0.89, -1.16], "Ti81": [-1.5, -0.87, -1.18], "O361": [1.54, -0.84, 2.36], "N67": [1.54, 0.86, -2.41], "O145": [-0.02, 1.81, 2.39], "N63": [-1.52, 0.87, -2.43], "N62": [0.0, -1.78, -2.42], "N103": [-1.51, 2.62, 0.03], "N118": [-3.03, 0.0, 0.02], "N106": [3.03, -0.03, 0.04], "N105": [1.53, -2.63, 0.02], "N107": [1.53, 2.64, 0.02]}}}, "electrons": {"HSE06": {"oxide_edges_nearest_the_defect_in_the_clean_stack_eV": {"valence": -5.24, "conduction": 0.32}, "bader_charges": {"C375": -2.1, "Ti123": 1.8, "Ti127": 1.81, "Ti122": 1.77, "Ti85": 1.84, "Ti84": 1.84, "Ti81": 1.84}, "their_changes_from_the_clean_stack": {"Ti123": 0.0, "Ti127": 0.0, "Ti122": 0.01, "Ti85": -0.01, "Ti84": -0.02, "Ti81": -0.01}, "shift_of_the_oxide's_bands_eV_by_distance_from_that_interface": {"4 Å": 0.0, "6 Å": 0.0, "9 Å": -0.01, "12 Å": -0.01, "14 Å": 0.0}}, "LAK": {"oxide_edges_nearest_the_defect_in_the_clean_stack_eV": {"valence": -4.46, "conduction": 0.12}, "bader_charges": {"C375": -2.21, "Ti123": 1.82, "Ti127": 1.83, "Ti122": 1.8, "Ti85": 1.87, "Ti84": 1.87, "Ti81": 1.86}, "their_changes_from_the_clean_stack": {"Ti123": 0.01, "Ti127": 0.01, "Ti122": 0.01, "Ti85": 0.0, "Ti84": -0.01, "Ti81": 0.0}, "spin_on_the_near_atoms_muB": 0.0, "shift_of_the_oxide's_bands_eV_by_distance_from_that_interface": {"4 Å": 0.0, "6 Å": 0.0, "9 Å": -0.01, "12 Å": -0.01, "14 Å": 0.0}}, "r²SCAN": {"oxide_edges_nearest_the_defect_in_the_clean_stack_eV": {"valence": -4.3, "conduction": 0.15}, "bader_charges": {"C375": -2.06, "Ti123": 1.76, "Ti127": 1.77, "Ti122": 1.74, "Ti85": 1.8, "Ti84": 1.8, "Ti81": 1.79}, "their_changes_from_the_clean_stack": {"Ti123": 0.0, "Ti127": 0.0, "Ti122": 0.0, "Ti85": -0.01, "Ti84": -0.01, "Ti81": -0.01}, "spin_on_the_near_atoms_muB": 0.0, "shift_of_the_oxide's_bands_eV_by_distance_from_that_interface": {"4 Å": 0.0, "6 Å": 0.0, "9 Å": -0.01, "12 Å": -0.01, "14 Å": 0.0}}, "PBEsol": {"oxide_edges_nearest_the_defect_in_the_clean_stack_eV": {"valence": -3.78, "conduction": 0.09}, "bader_charges": {"C375": -1.91, "Ti123": 1.67, "Ti127": 1.68, "Ti122": 1.65, "Ti85": 1.69, "Ti84": 1.7, "Ti81": 1.69}, "their_changes_from_the_clean_stack": {"Ti123": -0.01, "Ti127": 0.0, "Ti122": 0.0, "Ti85": -0.01, "Ti84": -0.02, "Ti81": -0.01}, "spin_on_the_near_atoms_muB": 0.0, "shift_of_the_oxide's_bands_eV_by_distance_from_that_interface": {"4 Å": 0.0, "6 Å": 0.0, "9 Å": -0.01, "12 Å": -0.01, "14 Å": 0.0}}}, "run_times": ["search of the defect's forms with the learned potential PET-MAD (374 atoms): 254 s on 16 vCPUs (AMD EPYC).", "relaxation with r²SCAN, 2 runs (374 atoms): 123 to 439 s each on 32 vCPUs (AMD EPYC).", "single point with r²SCAN, 4 runs (374 atoms): 629 to 2,067 s each on 32 vCPUs (AMD EPYC, Intel Xeon).", "relaxations with a learned potential, and not DFT (374 atoms): 12 s on one shared H100.", "single point with HSE06, 2 runs (374 atoms): 148 to 2,319 s each on one H200.", "run in the DFT code that needed a larger machine (374 atoms): 1,815 s on 60 vCPUs (Intel Xeon).", "single point with HSE06 (374 atoms): 158 s on one H100.", "single point with LAK, 2 runs (374 atoms): 1,137 to 1,976 s each on 32 vCPUs (AMD EPYC, Intel Xeon).", "single point with PBEsol, 2 runs (374 atoms): 508 to 1,972 s each on 32 vCPUs (AMD EPYC, AMD EPYC 9755)."]}